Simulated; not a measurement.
{"formula": "Bi6MgO8(SO4)2", "space_group": "C2", "property": "point defect", "of": {"defect": "Mg on Bi's site", "site": ["Bi", "4c", 0.0221, 0, 0.6947]}, "method": {"name": "HSE06 supercell at one k-point, with the atoms held where r²SCAN left them after a search in PBEsol, and corrected for its size", "program": "VASP 6.6.1, with our DFT code for the band gap and the permittivities, and pydefect 0.10.1 for the correction", "known_error": "This sort of defect wasn't checked systematically, but donors' levels deeper than 0.1 eV were 0.3 eV from measured ones on average, and anion vacancies' 0.5 eV; it binds localised holes less deeply than our study in r²SCAN, by up to 2 eV in the widest gaps."}, "notes": ["Only the nearest neighbours are listed, so longer bonds may be left out.", "In such a compound of Bi, HSE06's gap may be too wide as well as too narrow, and the levels' depths err with it.", "The remaining notes are on the crystal's structure and ground state.", "With spin–orbit coupling a gap in r²SCAN is usually too narrow, so it needn't be nearer the real one than the gap without."], "caution": "Some of these results are doubtful; see the notes after them.", "values": {"host_band_gap_eV": 4.3, "stable_charges": [0, -1], "further_charges_may_be_stable": true, "transition_levels": [{"charges": "0/-1", "above_valence_band_eV": 0.68, "below_conduction_band_eV": 3.62}]}, "structure": {"cell": {"a": 15.557, "b": 5.543, "c": 11.347, "beta": 131.85}, "sites": [["Bi", "4c", 0.0221, 0, 0.6947], ["Bi", "4c", 0.1535, 0.5054, 0.6457], ["Bi", "4c", 0.1608, 0.5787, 0.9906], ["Mg", "2a", 0, 0.9898, 0], ["S", "4c", 0.142, 0.4674, 0.2733], ["O", "2b", 0, 0.2774, 0.5], ["O", "2b", 0, 0.7558, 0.5], ["O", "4c", 0.0696, 0.4965, 0.3145], ["O", "4c", 0.093, 0.9313, 0.9436], ["O", "4c", 0.1061, 0.2437, 0.1776], ["O", "4c", 0.1192, 0.6775, 0.1723], ["O", "4c", 0.1622, 0.7286, 0.8111], ["O", "4c", 0.1729, 0.2339, 0.8141], ["O", "4c", 0.2348, 0.9551, 0.5871]], "relaxed_in": "r²SCAN", "starting_structure": "a guess, made by putting other elements into another crystal's structure, and relaxing or resizing it with learned potentials"}, "ground_state": {"method": "r²SCAN", "program": "our DFT code", "energy_above_hull_meV_per_atom": 0, "magnetic_order": "none"}, "notes_on_the_results": {"notes": ["Charges from +1 to −1 were calculated, in a supercell of 75 atoms whose images lie 11.3 Å apart. There, at one mean-value k-point, away from Γ, VASP relaxed eleven defect structures with PBEsol, and then, with r²SCAN, the best at each charge that the defect held. A relaxation stops, often at its first step in the second functional, once it is predicted to gain under 4 meV more in the first or 8 meV in the second, and that gain is counted. One that runs out of steps may have up to 50 meV left. The size correction (after Kumagai and Oba) uses a static permittivity of 13 to 28 by axis. Of three sites it is on the one that is lowest at a charge of −1, by 0.20 and 0.24 eV in PBEsol. Its other charges were started only there, and on another site its levels may differ.", "VASP then ran HSE06 on two of the defect's structures and on the perfect cell, with the atoms held. Those are the states that were stable in r²SCAN or might become so, and the hybrid hasn't tested any other charge. The valence-band top is the perfect cell's highest level, moved by r²SCAN's step from its k-point to the true top, and the gap of 4.3 eV is HSE06's by our DFT code. These values leave out spin–orbit coupling, which narrows the ground state's gap by 0.33 eV.", "As the Fermi level rises through the gap, the defect's charge goes from 0 to −1. (0/−1) lies 0.68 eV above the valence-band top and 3.62 eV below the conduction-band bottom. No positive state was found to be stable in the gap (but no starting structure put a second hole into the first one's distortion).", "Counting from the valence-band top, the study from r²SCAN's energies, in the same gap, has (0/−1) at 1.16 eV. That study's energy at a charge of 0 isn't plain r²SCAN's, whose self-interaction tends to spread a carrier. The trapped hole's energy is taken from its orbital, as calculated in the same structure without that carrier.", "At a charge of −1, it has 5 O at 2.02 to 2.19 Å, where Bi had 5 O at 2.19 to 2.52 Å, and lies 0.5 Å off the site. At a charge of 0, with one unpaired electron and 88% of the atoms' spin on one O, it has 5 O at 2.03 to 2.15 Å, where Bi had 5 O at 2.19 to 2.52 Å, and lies 0.5 Å off the site.", "With self-interaction taken out, the study in r²SCAN traps a hole 1.16 eV from the valence-band top, at a charge of 0. Methods can differ by half an eV or more on such a carrier, even on one structure.", "At a charge of +1, r²SCAN's own state would be stable. It is left out, since this method can't put a further hole's energy on the same footing as the trapped first one's, so the defect may well turn positive.", "The remaining notes are on the crystal's structure and ground state.", "Without spin–orbit coupling, a wide gap in r²SCAN of an oxide of Bi is typically within about 10% of the measured edge of absorption."]}, "run_times": {"this_property": ["Our DFT code, r²SCAN single point (25 atoms, 24 k-points): 19 s on 4 vCPUs (Intel Xeon).", "Our DFT code, HSE06 single point with band energies (25 atoms, 24 k-points, bands at 1 k-point): 2.5 min on 16 vCPUs (Intel Xeon).", "Our DFT code, r²SCAN single point with band energies (25 atoms, 72 k-points, bands at 4 k-points): 15 s on 16 vCPUs (Intel Xeon).", "Our DFT code, r²SCAN DFPT Γ-point phonons, permittivity and Born charges with their ground state (25 atoms, 24 k-points, further k-points of its own for the field's response): 2.3 min on 16 vCPUs (Intel Xeon).", "pydefect, finite-size charge corrections, 19 runs: 2 to 4 s each on 4 vCPUs (AMD EPYC), summing to 50 s.", "Its runs, timed or not, include those on the perfect crystal, and the semilocal search for the defect's structures."]}}